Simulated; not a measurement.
{"material": "amorphous SiO₂/largely crystalline HfO₂ with an oxide layer of Nb, at 3.6×10¹⁴ cations/cm²", "family": "thinner and thicker dipole layers between amorphous silica and largely crystalline hafnia", "design": {"dopant": "Nb", "codopant": null, "share": 50, "cations": 4}, "added_cations_1e14_per_cm2": {"Nb": 3.63}, "method": "Learned potentials made this structure. NEP89 quenched the two films, and PET-MAD relaxed them, and then, with every mass set to 25 u, melted the middle of the stack at 5000 K, held it at 3200 K for 4.5 ps, cooled it to 1400 K in 9 ps and then to 100 K, and relaxed it. r²SCAN at 500 eV (PAW, Γ point, dipole correction) then relaxed it for up to 12 steps, towards 0.12 eV/Å. Atoms tagged 0 stayed where the potentials put them, and those tagged 2 moved as one body. The undoped stacks' and crystalline oxides' values were calculated beforehand in the DFT code, with the same PAW files. A threshold shift is the vacuum step of a blank, which is the same stack with a layer of HfO₂, less this stack's. The blank's layer has as many cations as this one. What HSE06 adds to the blank is taken from a blank with eight. No cell was tested for whether bonds still join the silica to the hafnia.", "check_against_measurements": "At this dose the method failed its check. With La, Al and Y, mean shifts from the blank were 0.165 V off, where predicting no shift gives 0.166, though the three came out in the measured order. From the stack with no layer, which wasn't the check's zero, they were 0.05 V off. The measured values were interpolated or scaled from other doses, and the other elements and quantities are unchecked at this one. No measured shift was compared for Nb.", "limits": "There is no silicon channel, gate metal or fixed charge, and the layer was put at the interface by hand. The potentials have no explicit long-range electrostatics. PET-MAD's energies favour large dipoles more than r²SCAN's do, so it probably exaggerates differences between layers. The slab's free faces can set its gap. The melt's height is fixed by an assumed volume for each oxide, which the added thickness mostly repeats.", "note": "This is one small glass. Its step scatters from glass to glass by 0.6 to 1.2 V, depending on the layer, so only the mean of many is a prediction. A state's shares are as the DFT code divides it among the atoms, and another division would give other shares.", "zero_of_the_shifts": "The blank only adds HfO₂ to HfO₂, which should shift nothing, yet its vacuum step lies 0.21 ± 0.05 V from that of the stack with no layer, for an unknown cause. So the zero of these shifts is unsure by about that much, and those from the blank were mostly more negative than the measured ones.", "threshold_shift_of_all_cells_V": {"mean": -0.245, "standard_error": 0.067, "cells": 128, "mean_from_the_stack_with_no_layer": -0.032}, "r2SCAN": {"vacuum_step_hafnia_less_silica_eV": -0.409, "slab_gap_eV": 3.419, "highest_filled_state_shares": {"O": 0.95, "Si": 0.0, "Hf": 0.04, "Nb": 0.01}, "lowest_empty_state_shares": {"O": 0.33, "Si": 0.0, "Hf": 0.07, "Nb": 0.59}, "threshold_shift_V": -0.51, "largest_force_left_eV_per_angstrom": 0.075, "dopants": {"Nb": {"effective_coordination_number": 4.38, "oxygen_bond_angstrom": 1.889, "share_of_its_oxygens_on_Si": 0.32, "share_of_its_oxygens_on_Hf": 0.68}}, "Si_O_Si_bridges": 44, "oxygens_on_one_Si": 8, "O_O_bonds": 0}, "structure_from_the_learned_potentials": {"cell_angstrom": [10.5, 10.5, 28.0], "elements": "O Si O Si O O O O O O Si O Si O O O O Si O Si O O O Si O O Si O O O O Si Si Si O O Si O Si O O O O O O O Si Si Si O Si O Si Si O Si O O O O Si O Si Si O O O O O O Si O O Hf O O Hf Hf Hf Hf O Hf O O Hf O Hf Hf Hf Hf O Hf O O O Hf O O Hf Hf O O O O O O O O O O O Hf Hf O O O O O Hf O Hf Hf O Hf Hf O O O Hf O O O O O O O Hf O O O O O O O Nb Nb O O Nb O O O O Nb O O O O", "tags": "01110011101001001010010001100110000011100011000111010000011110111111101121121222211212222111122112211222212212121121222121121112222112111112121111111111111111", "positions_angstrom": [[3.092, 1.121, 7.581], [1.738, 5.513, 11.15], [5.295, 5.571, 9.853], [5.93, 9.804, 10.758], [2.183, 6.984, 5.79], [3.866, 6.94, 7.831], [2.49, 1.919, 9.7], [10.168, 8.174, 9.924], [5.126, 1.276, 19.098], [9.058, 6.115, 8.499], [0.396, 9.483, 10.57], [5.565, 9.463, 7.423], [1.804, 0.98, 8.547], [0.334, 5.66, 10.357], [3.583, 2.873, 5.767], [0.832, 9.074, 6.429], [9.752, 3.104, 10.469], [8.568, 6.41, 6.989], [1.432, 10.165, 9.519], [7.041, 9.083, 7.985], [3.903, 4.361, 8.064], [5.31, 1.82, 14.22], [1.005, 6.893, 8.102], [4.42, 4.039, 6.55], [9.868, 6.897, 6.1], [5.072, 8.784, 11.656], [8.331, 0.744, 11.383], [9.535, 0.22, 5.421], [8.294, 2.97, 8.05], [0.845, 2.115, 12.502], [9.67, 10.434, 11.014], [8.001, 0.454, 5.953], [0.483, 0.132, 6.155], [3.167, 1.306, 5.976], [6.786, 10.088, 5.215], [8.024, 4.979, 6.366], [3.958, 1.726, 10.423], [6.316, 7.235, 13.308], [5.14, 8.366, 13.23], [7.524, 7.674, 7.231], [7.779, 2.079, 5.775], [0.487, 0.898, 7.602], [6.809, 9.063, 9.586], [0.806, 5.036, 15.116], [7.997, 10.326, 7.482], [5.934, 3.531, 6.757], [3.774, 6.914, 6.186], [8.314, 2.969, 9.672], [2.313, 2.781, 12.463], [1.172, 9.07, 11.951], [7.532, 3.424, 6.698], [4.942, 2.968, 10.138], [3.947, 5.738, 8.937], [5.308, 9.598, 5.826], [4.627, 8.132, 5.475], [0.841, 7.464, 6.578], [4.285, 0.281, 5.409], [7.78, 1.49, 10.052], [4.852, 0.388, 10.174], [7.059, 10.358, 11.82], [9.955, 2.893, 12.102], [4.343, 5.45, 5.722], [10.372, 6.719, 9.246], [5.764, 4.252, 10.688], [7.332, 4.074, 10.34], [1.43, 6.118, 12.659], [2.196, 3.997, 11.404], [2.84, 6.087, 10.106], [8.741, 1.87, 12.502], [1.712, 0.873, 5.344], [0.244, 5.518, 13.7], [9.981, 4.292, 12.898], [3.718, 3.097, 20.778], [6.64, 8.319, 17.477], [2.727, 10.449, 14.148], [8.918, 8.343, 22.732], [1.237, 8.241, 17.294], [10.215, 3.092, 22.361], [2.304, 8.345, 21.26], [4.967, 3.093, 22.362], [6.439, 10.093, 20.97], [6.518, 1.291, 17.642], [2.541, 6.536, 17.131], [8.968, 6.592, 20.775], [9.074, 3.12, 18.629], [8.918, 1.345, 22.732], [10.215, 6.592, 22.36], [10.216, 10.092, 22.361], [7.552, 1.343, 21.257], [1.185, 4.826, 17.128], [2.523, 8.441, 18.964], [3.848, 3.015, 18.567], [7.484, 3.051, 17.214], [8.967, 10.092, 20.775], [3.669, 8.346, 22.736], [4.326, 0.412, 15.422], [7.828, 4.801, 19.096], [3.669, 4.849, 22.736], [2.303, 4.846, 21.261], [3.951, 6.502, 18.545], [7.595, 8.282, 15.542], [0.86, 4.843, 22.783], [3.669, 1.346, 22.735], [8.919, 4.844, 22.733], [1.19, 6.595, 20.972], [5.231, 4.445, 15.459], [8.969, 3.093, 20.774], [6.112, 8.342, 22.78], [2.417, 3.09, 17.123], [6.44, 3.092, 20.972], [2.515, 1.317, 19.109], [4.966, 10.092, 22.362], [1.206, 1.393, 17.534], [2.826, 10.418, 16.909], [6.111, 1.342, 22.783], [7.834, 8.444, 19.15], [1.19, 3.093, 20.973], [1.19, 10.095, 20.972], [7.553, 4.843, 21.257], [7.852, 1.374, 19.194], [2.302, 1.344, 21.261], [9.259, 6.528, 18.725], [10.355, 4.784, 18.739], [7.552, 8.343, 21.257], [3.952, 10.057, 18.669], [2.616, 4.81, 19.079], [5.427, 10.046, 16.984], [3.718, 10.094, 20.777], [4.966, 6.592, 22.361], [6.439, 6.592, 20.97], [3.719, 6.596, 20.776], [5.385, 6.728, 17.043], [10.286, 1.272, 19.01], [0.861, 8.343, 22.784], [7.941, 10.206, 17.354], [5.068, 8.362, 18.878], [6.597, 4.988, 17.092], [5.073, 4.628, 18.424], [7.821, 6.594, 17.403], [0.861, 1.342, 22.785], [2.92, 3.393, 13.853], [6.111, 4.842, 22.783], [5.289, 9.535, 14.319], [1.248, 8.346, 15.175], [7.844, 6.91, 14.417], [2.067, 8.828, 13.635], [3.624, 7.767, 13.492], [7.57, 5.325, 15.205], [9.289, 10.085, 18.687], [10.424, 2.921, 17.065], [9.636, 6.735, 13.75], [5.509, 4.312, 12.311], [0.184, 10.118, 17.192], [4.835, 3.548, 13.972], [0.033, 6.672, 17.122], [4.804, 2.038, 16.766], [3.498, 1.778, 11.989], [10.294, 8.41, 18.895]]}, "structure_after_r2SCAN": {"cell_angstrom": [10.5, 10.5, 28.0], "elements": "O Si O Si O O O O O O Si O Si O O O O Si O Si O O O Si O O Si O O O O Si Si Si O O Si O Si O O O O O O O Si Si Si O Si O Si Si O Si O O O O Si O Si Si O O O O O O Si O O Hf O O Hf Hf Hf Hf O Hf O O Hf O Hf Hf Hf Hf O Hf O O O Hf O O Hf Hf O O O O O O O O O O O Hf Hf O O O O O Hf O Hf Hf O Hf Hf O O O Hf O O O O O O O Hf O O O O O O O Nb Nb O O Nb O O O O Nb O O O O", "tags": "01110011101001001010010001100110000011100011000111010000011110111111101121121222211212222111122112211222212212121121222121121112222112111112121111111111111111", "positions_angstrom": [[3.092, 1.121, 7.581], [1.746, 5.494, 11.116], [5.305, 5.563, 9.834], [5.915, 9.805, 10.696], [2.183, 6.984, 5.79], [3.866, 6.94, 7.831], [2.487, 1.944, 9.672], [10.095, 8.203, 9.816], [5.261, 1.07, 18.829], [9.058, 6.115, 8.499], [0.363, 9.457, 10.515], [5.565, 9.463, 7.423], [1.804, 0.98, 8.547], [0.335, 5.68, 10.348], [3.583, 2.873, 5.767], [0.832, 9.074, 6.429], [9.782, 3.043, 10.404], [8.568, 6.41, 6.989], [1.426, 10.173, 9.507], [7.041, 9.083, 7.985], [3.903, 4.361, 8.064], [5.375, 1.585, 13.993], [1.005, 6.893, 8.102], [4.42, 4.039, 6.55], [9.868, 6.897, 6.1], [5.017, 8.741, 11.484], [8.31, 0.714, 11.365], [9.535, 0.22, 5.421], [8.294, 2.97, 8.05], [0.869, 2.026, 12.408], [9.655, 10.408, 11.005], [8.001, 0.454, 5.953], [0.483, 0.132, 6.155], [3.167, 1.306, 5.976], [6.786, 10.088, 5.215], [8.024, 4.979, 6.366], [3.988, 1.733, 10.335], [6.403, 7.062, 12.916], [5.191, 8.146, 12.992], [7.524, 7.674, 7.231], [7.779, 2.079, 5.775], [0.487, 0.898, 7.602], [6.844, 9.057, 9.573], [0.885, 4.894, 14.965], [7.997, 10.326, 7.482], [5.934, 3.531, 6.757], [3.774, 6.914, 6.186], [8.321, 2.944, 9.662], [2.32, 2.728, 12.4], [1.16, 8.911, 11.813], [7.532, 3.424, 6.698], [4.984, 2.953, 10.019], [3.947, 5.738, 8.937], [5.308, 9.598, 5.826], [4.627, 8.132, 5.475], [0.841, 7.464, 6.578], [4.285, 0.281, 5.409], [7.771, 1.471, 10.034], [4.858, 0.387, 10.074], [7.016, 10.351, 11.786], [9.987, 2.824, 12.034], [4.343, 5.45, 5.722], [10.361, 6.726, 9.234], [5.782, 4.226, 10.638], [7.362, 4.069, 10.321], [1.478, 6.119, 12.614], [2.182, 3.977, 11.38], [2.845, 6.079, 10.09], [8.747, 1.849, 12.463], [1.712, 0.873, 5.344], [0.288, 5.45, 13.615], [10.041, 4.244, 12.774], [3.824, 2.892, 20.483], [6.733, 8.104, 17.197], [2.837, 10.148, 13.873], [9.025, 8.138, 22.438], [1.366, 8.078, 17.067], [10.322, 2.887, 22.066], [2.41, 8.14, 20.965], [5.074, 2.888, 22.068], [6.545, 9.888, 20.676], [6.626, 1.075, 17.347], [2.685, 6.372, 16.868], [9.074, 6.387, 20.48], [9.179, 2.914, 18.337], [9.024, 1.14, 22.438], [10.321, 6.387, 22.066], [10.323, 9.887, 22.067], [7.659, 1.138, 20.962], [1.318, 4.641, 16.96], [2.632, 8.261, 18.717], [3.97, 2.784, 18.273], [7.584, 2.832, 16.925], [9.074, 9.886, 20.481], [3.776, 8.141, 22.441], [4.399, 0.157, 15.163], [7.92, 4.613, 18.783], [3.775, 4.644, 22.442], [2.409, 4.641, 20.966], [4.077, 6.287, 18.27], [7.528, 8.091, 15.231], [0.966, 4.638, 22.488], [3.775, 1.141, 22.44], [9.025, 4.639, 22.439], [1.296, 6.39, 20.677], [5.302, 4.185, 15.315], [9.075, 2.888, 20.48], [6.218, 8.137, 22.486], [2.513, 2.884, 16.862], [6.547, 2.887, 20.677], [2.63, 1.1, 18.81], [5.073, 9.887, 22.067], [1.3, 1.196, 17.253], [2.908, 10.147, 16.639], [6.217, 1.137, 22.489], [7.949, 8.227, 18.849], [1.296, 2.888, 20.679], [1.296, 9.89, 20.678], [7.66, 4.638, 20.962], [7.968, 1.148, 18.888], [2.408, 1.139, 20.966], [9.363, 6.352, 18.441], [10.444, 4.579, 18.504], [7.659, 8.138, 20.963], [4.068, 9.852, 18.396], [2.706, 4.618, 18.78], [5.531, 9.832, 16.72], [3.824, 9.889, 20.482], [5.072, 6.387, 22.066], [6.545, 6.387, 20.676], [3.825, 6.391, 20.482], [5.513, 6.501, 16.784], [10.402, 1.081, 18.731], [0.967, 8.138, 22.49], [8.046, 9.997, 17.048], [5.174, 8.151, 18.6], [6.736, 4.784, 16.853], [5.176, 4.412, 18.159], [7.98, 6.407, 17.059], [0.967, 1.137, 22.49], [2.92, 3.243, 13.821], [6.217, 4.637, 22.488], [5.373, 9.265, 14.122], [1.328, 8.104, 14.955], [7.845, 6.717, 14.139], [2.143, 8.524, 13.411], [3.72, 7.476, 13.262], [7.577, 5.114, 14.895], [9.385, 9.896, 18.394], [10.52, 2.728, 16.8], [9.685, 6.654, 13.628], [5.505, 4.212, 12.243], [0.267, 9.934, 16.903], [4.848, 3.32, 13.844], [0.195, 6.487, 16.932], [4.852, 1.79, 16.518], [3.555, 1.792, 11.903], [10.407, 8.247, 18.642]]}, "run_times": ["melt and quench of 2 cells with the learned potential PET-MAD, 64 runs (158 atoms): 1,985 to 5,702 s each on 4 vCPUs (AMD EPYC, Intel Xeon).", "r²SCAN relaxation, 128 runs (158 atoms): 85 to 743 s each on 16 vCPUs (AMD EPYC, Intel Xeon).", "HSE06 single point, 4 runs (158 atoms): 402 to 542 s each on 16 vCPUs (AMD EPYC)."]}